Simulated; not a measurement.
{"formula": "Y6BiO12", "space_group": "R-3", "property": "magnetic ground state among collinear orders", "method": {"name": "r²SCAN", "program": "dft", "known_error": "On insulators without a U in our tests, it told rightly whether a magnet has a net moment or is an antiferromagnet in 124 of 135, missed measured ordered moments by 0.4 μB on average, and gave an order to 9 of 22 that really have none."}, "notes": ["The moments are spins alone, and a site's is that within a sphere whose radius is about 0.4 of its atom's shortest bond.", "A label such as O1 counts that element's sites, in the structure's order.", "The values with spin–orbit coupling rest on a further run, with no atom moved and the spins started along c. All the others leave it out.", "The ground state's band edges weren't searched for again with spin–orbit coupling, so its gap with that may be too wide. The ground state's two gaps alone don't show whether spin–orbit coupling has inverted the bands.", "Where the moments lie on non-metals, the gap in r²SCAN can be far narrower than a hybrid functional's."], "caution": "Some of these results are doubtful; see the notes after them.", "values": {"magnetic_order": "antiferromagnetic", "kind_of_order_is_decided_in_this_method": false, "net_moment_μB_per_formula_unit": 0.0, "site_moments_μB": {"O1": [0.4, -0.4, 0.06, -0.06, 0.02, -0.02]}, "with_spin_orbit": {"sizes_of_spin_moments_μB": {"O": {"from": 0.0, "to": 0.4}}}, "without_it_on_the_same_k_points": {"sizes_of_spin_moments_μB": {"O": {"from": 0.0, "to": 0.4}}}, "list_of_orders_from_another_structure_or_filling": [{"order": "parallel spins", "energy_meV_per_magnetic_atom": 0}, {"order": "spins opposed in half of the O1–O1 pairs at 5.63 Å", "energy_meV_per_magnetic_atom": 16.9}, {"order": "no moments", "energy_meV_per_magnetic_atom": 42}]}, "structure": {"cell": {"a": 9.915, "c": 9.333}, "sites": [["Y", "18f", 0.0485, 0.258, 0.6488], ["Bi", "3a", 0, 0, 0], ["O", "18f", 0.0388, 0.2239, 0.3986], ["O", "18f", 0.0425, 0.2023, 0.889]], "relaxed_in": "r²SCAN", "starting_structure": "a calculated one from the Alexandria database"}, "ground_state": {"method": "r²SCAN", "program": "dft", "energy_above_hull_meV_per_atom": 15}, "notes_on_the_results": {"notes": ["By their coarse meshes of k-points, the list's energies can be several meV off.", "The runs in the list of orders had another structure, spin state or filling of the orbitals than the ground state, so their energies don't measure the coupling of its spins.", "The magnetic order is undecided, since the lowest states are too close to rank with confidence. One of them has a net moment of 1.0 μB per formula unit, and the values are for another. Spins are parallel out to 4.52 Å, and opposed in all of the O1–O1 pairs at 5.66 Å and in none at 6.19 Å.", "No state is clearly lower than this one, of those found from nine collinear starts. The list's distances and energies, per magnetic atom, are from rougher runs with fewer k-points, on the structure to which parallel spins first relaxed. The order that ends lowest has all at 5.63 Å opposed. With the two compared states relaxed and with the full k-points, this state lies 0.5 meV per magnetic atom above parallel spins. That is within these runs' error. The gap depends on the order: in r²SCAN and on the same k-points, another state, with a net moment of 1.0 μB per formula unit, has a gap that is 0.10 eV narrower. The atoms that count as magnetic here are 1/6 of the O.", "Parallel spins gain 35 meV per magnetic atom when they are relaxed from this order's own structure. The comparison of the orders is with that state.", "In its magnetic order, a distortion strains the crystal by up to 2.1% and shifts atoms by up to 0.08 Å, which is averaged out in the structure that is given."]}}